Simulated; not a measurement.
{"formula": "RhCu3", "space_group": "Cmmm", "property": "relaxed structure and formation energy", "method": {"name": "r²SCAN", "program": "dft", "known_error": "On alloys and other crystals with few anions or none in our tests, it missed measured formation enthalpies by 0.05 eV per atom and volumes by 1.5% on average. Its competing phases and elements may have used any of our builds. Put on one zero, their energies agreed within 0.13 meV per atom in nine of ten, but about one magnetic run in fifty ended in another state."}, "notes": ["A learned potential took the relaxation's first steps, and DFT finished it. No distortion of lower symmetry was looked for, except any that an order of spins or orbitals brings, so the crystal may be unstable against one.", "The hull is built from a list of measured and predicted phases of these elements, in the same method. Most of those were relaxed by a learned potential and then loosely by DFT, which in a few left the potential's cell as it was.", "In our tests the cohesive energies of 22 transition metals missed by 0.4 eV per atom on average, and a compound carries its elements' errors in proportion.", "The states at the Fermi level are averaged over about 0.1 eV.", "A label such as Cu1 counts that element's sites, in the structure's order.", "The formation energy is relative to fcc Rh and fcc Cu."], "caution": "Some of these results are doubtful; see the notes after them.", "structure": {"cell": {"a": 5.234, "b": 7.15, "c": 2.603}, "sites": [["Rh", "2a", 0, 0, 0], ["Cu", "2b", 0.5, 0, 0], ["Cu", "4f", 0.25, 0.25, 0.5]], "relaxed_in": "r²SCAN", "before_relaxation": {"source": "a calculated one from the Alexandria database", "space_group": "Cmmm", "cell": {"a": 5.317, "b": 7.227, "c": 2.637}, "sites": [["Rh", "2a", 0, 0, 0], ["Cu", "2b", 0.5, 0, 0], ["Cu", "4f", 0.25, 0.25, 0.5]]}}, "values": {"formation_energy_eV_per_atom": 0.031, "energy_above_hull_meV_per_atom": 31, "cohesive_energy_eV_per_atom": 4.25, "band_gap_eV": 0.0, "states_at_fermi_level_per_eV_per_atom": 0.67, "unenhanced_sommerfeld_coefficient_mJ_per_K2_per_mol_of_atoms": 1.58, "density_g_per_cm3": 10.01, "volume_Å3_per_atom": 12.18, "magnetic_order": "antiferromagnetic", "kind_of_order_is_decided_in_this_method": false, "net_moment_μB_per_formula_unit": 0.0, "dimensions_of_bonding": 3, "is_polar": false, "nearest_neighbours_Å": {"Cu–Cu": 2.57, "Rh–Cu": 2.57}, "neighbours": {"Rh": "10 Cu (8 at 2.57 and 2 at 2.62 Å) and 2 Rh at 2.60 Å [cuboctahedron]", "Cu1": "10 Cu (8 at 2.57 and 2 at 2.60 Å) and 2 Rh at 2.62 Å [cuboctahedron]", "Cu2": "4 Rh at 2.57 Å and 8 Cu (4 at 2.57, 2 at 2.60 and 2 at 2.62 Å) [cuboctahedron]"}, "lowest_mixture_of_other_formulas": [{"formula": "Cu", "share_of_atoms": 0.75}, {"formula": "Rh", "share_of_atoms": 0.25}], "energy_above_that_mixture_meV_per_atom": 31}, "notes_on_the_results": {"notes": ["Another structure of this formula, one from Alexandria in space group Pnma, lies 21 meV per atom below the crystal. That structure has a formation energy of 0.009 eV per atom and 12.2 Å³ per atom, and is listed with 16 atoms in its primitive cell. On its own mesh of k-points, that structure's gap is zero in r²SCAN.", "The magnetic order is undecided, since the lowest states are too close to rank with confidence. Only some starts reach its moments, and DFT often gives such a metal moments that the real one lacks, so this one's may not be real."]}, "run_times": {"relaxation_and_ground_state": ["The learned potential PET-MAD, first guess at the structure, which DFT may not use (4 atoms): 9 s on 4 vCPUs (Intel Xeon).", "r²SCAN single point, 13 runs: from 6 s (4 atoms, 704 k-points, light settings) to 40 s (8 atoms, 352 k-points, spin-polarised, light settings) on 4 vCPUs, summing to 3.9 min.", "r²SCAN single point (8 atoms, 2,280 k-points, spin-polarised): 57 s on 16 vCPUs (Intel Xeon).", "r²SCAN relaxation, 5 runs: from 8 s (4 atoms, 784 k-points, spin-polarised, 6 steps) to 56 s (8 atoms, 2,280 k-points, spin-polarised, 5 steps) on 16 vCPUs, summing to 2.1 min.", "r²SCAN single point with band energies (8 atoms, 2,280 k-points, bands at 390 k-points, spin-polarised): 46 s on 16 vCPUs (AMD EPYC).", "Together these used 77 vCPU-minutes."]}}